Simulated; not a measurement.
{"formula": "TiTaO4", "space_group": "I4_1md", "property": "surface energy and band edges", "of": {"face": "(1 1 0)", "termination": "2 O, with TiTa at 0.94 Å beneath it as cut"}, "method": {"name": "r²SCAN+U (U = 1.4 eV on Ti) on a slab", "program": "dft", "known_error": "Magnets with a gap are untested, and on ten faces of other crystals ionisation energies were on average 0.8 eV too low in r²SCAN and 0.4 eV off in HSE06, and up to 1.7 and 1.1 too low. No slab in those tests had a U."}, "notes": ["Those differ slightly, which adds to the error of any difference between the runs, and can by itself fail a check.", "The slab was started in the crystal's magnetic order, and no other was tried at the face.", "The moments are sizes, for each element's outermost atoms, however deep those lie. Each is within a sphere whose radius is about 0.4 of its atom's shortest bond, so a change in that bond at the face changes the value by that alone.", "The cut breaks 6.9 Ta–O (2.01 Å) and 6.9 Ti–O (1.99 Å) bonds per nm², for the two new faces together.", "The slab is bare and stoichiometric. A learned potential (PET-OMat) chose its cut and starting positions, from which r²SCAN+U relaxed it, with its middle held. A reconstruction may have been missed.", "The values leave out spin–orbit coupling.", "The remaining notes are on the crystal's structure and ground state.", "r²SCAN+U can choose the wrong magnetic order, or give one to a crystal that really has none.", "A U can give moments to a compound with one d electron that really has none, as it does the metal SrVO₃, and VO₂, whose ions really pair."], "caution": "Some of these results are doubtful; see the notes after them.", "values": {"surface_energy_J_per_m2": 1.26, "ionisation_energy_eV": 5.46, "electron_affinity_eV": 4.21, "gap_at_face_eV": 1.26, "tensile_surface_stress_averaged_over_directions_N_per_m": 0.7, "outer_atoms_move_out_from_slab_middle_A": {"O": 0.05}, "moment_within_spheres_of_topmost_atoms_μB": {"Ti": 0.66}, "their_moment_within_spheres_in_the_crystal_μB": {"Ti": 0.68}}, "structure": {"cell": {"a": 6.654, "c": 6.193}, "sites": [["Ti", "4a", 0, 0, 0], ["Ta", "4a", 0, 0, 0.4888], ["O", "8b", 0, 0.198, 0.7374], ["O", "8b", 0, 0.2017, 0.2633]], "relaxed_in": "r²SCAN+U (U = 1.4 eV on Ti)", "starting_structure": "a calculated one from the Materials Project", "slab": {"atoms": 120, "thickness_A": 23.5, "surface_cell": {"a": 5.63, "b": 10.41, "gamma": 83.5}}}, "ground_state": {"method": "r²SCAN+U", "program": "dft", "energy_above_hull_meV_per_atom": 0, "magnetic_order": "antiferromagnetic"}, "notes_on_the_results": {"notes": ["A calculation of the band edges in HSE06 failed.", "In the slab's middle, the orbitals that have a U started from the crystal's own filling. Near its faces they went on from a thinner slab's, which had started from that too. The free atoms were slightly shaken. Some or all of the outer Ti ions ended in another filling than the crystal's. The outer ions' other fillings weren't searched, and one may lie lower."]}, "run_times": {"this_property": ["The learned potential PET-OMat, first guess at the structure, which DFT may not use (24 atoms): 11 s on 4 vCPUs (AMD EPYC).", "The learned potential PET-OMat, screening and relaxations of candidate slabs, 6 runs: from 8 s (at most 96 atoms) to 6.9 min (at most 200 atoms, 5 faces) on 16 vCPUs, summing to 18 min.", "r²SCAN+U relaxation in a fixed cell, 9 runs (spin-polarised): from 36 s (24 atoms, 48 k-points, 6 steps) to 19 min (144 atoms, 9 k-points, cell with vacuum, 7 steps) on 16 vCPUs, summing to 55 min.", "r²SCAN+U relaxation in a fixed cell, 3 runs (spin-polarised): from 5.6 min (24 atoms, 775 k-points, 6 steps) to 1.7 h (192 atoms, 12 k-points, cell with vacuum, 12 steps) on 32 vCPUs, summing to 2.7 h.", "r²SCAN+U single point, 19 runs (spin-polarised): from 12 s (24 atoms, 48 k-points) to 24 min (144 atoms, 8 k-points, cell with vacuum) on 16 vCPUs, summing to 79 min.", "r²SCAN+U single point, 3 runs (spin-polarised, cell with vacuum): from 11 min (72 atoms, 100 k-points) to 37 min (144 atoms, 50 k-points) on 32 vCPUs, summing to 85 min.", "r²SCAN+U single point with band energies, 2 runs (spin-polarised, cell with vacuum): 5.7 min (120 atoms, 8 k-points, bands at 22 k-points) and 13 min (144 atoms, 16 k-points, bands at 14 k-points) on 16 vCPUs (AMD EPYC).", "r²SCAN+U single point with band energies (24 atoms, 30 k-points, bands at 1 k-point, spin-polarised): 19 s on 4 vCPUs (AMD EPYC).", "r²SCAN+U single point with band energies (192 atoms, 25 k-points, bands at 14 k-points, spin-polarised, cell with vacuum): 28 min on 32 vCPUs (Intel Xeon).", "HSE06 single point with band energies (24 atoms, 30 k-points, bands at 3 k-points, spin-polarised): 1.7 min on 16 vCPUs (AMD EPYC).", "HSE06 single point, 2 runs (4 k-points, spin-polarised, cell with vacuum): 1.8 h (96 atoms) and 5.8 h (120 atoms) on 32 vCPUs (AMD EPYC).", "HSE06 single point, unfinished (72 atoms, 6 k-points, spin-polarised, cell with vacuum): 20 h on 16 vCPUs (AMD EPYC).", "r²SCAN+U single point, with its SCF unconverged (192 atoms, 4 k-points, spin-polarised, cell with vacuum): 59 min on 32 vCPUs (Intel Xeon).", "r²SCAN+U single point (192 atoms, 4 k-points, spin-polarised, cell with vacuum): 15 h on 32 vCPUs (Intel Xeon).", "HSE06 single point, with its SCF unconverged (120 atoms, 4 k-points, spin-polarised, cell with vacuum): 42 min on 32 vCPUs (Intel Xeon).", "Together these used 1288 vCPU-hours.", "These runs were for 5 cuts of its faces together."]}}